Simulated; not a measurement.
{"formula": "RbAg2F7", "space_group": "C2/c", "property": "refractive index and optical absorption", "method": {"name": "r²SCAN by independent particles, moved to HSE06's gap, without excitons, local fields, phonons or spin–orbit coupling", "program": "dft", "known_error": "In our tests on 54 crystals with direct gaps over 1.2 eV, it missed the refractive index measured below the gap by 3% on average, while Abbe numbers were about a quarter too high, and absorption near the edge was often only half the measured."}, "notes": ["If this gap lies between the filled and the empty d levels of Ag, excitations within that shell can absorb light far below it.", "The onsets share the error of HSE06's gap. In our one test on a compound with trivalent Cu, Ag or Au, the mixed-valent AgO, HSE06's gap was a few tenths of an eV narrower than the measured one, though it often overstates other metals' gaps between d levels.", "Coordinates of k are in the reciprocal axes of the conventional cell.", "The remaining notes are on the crystal's structure and ground state.", "In our tests on oxides and fluorides of Cu or Ag that is beyond divalent, the gap in r²SCAN was typically 45 to 65% narrower than HSE06's, which may itself be too wide."], "caution": "Some of these results are doubtful; see the notes after them.", "values": {"refractive_index_at_long_wavelengths": 1.73, "electronic_permittivity": 3.0, "refractive_index_at_589_nm": 1.81, "refractive_index_at_589_nm_by_polarisation": {"nearly perpendicular to the ab plane": 1.59, "along b": 1.88, "at 5° from a": 1.93}, "birefringence_at_long_wavelengths": 0.298, "birefringence_at_589_nm": 0.337, "abbe_number": 11, "onset_of_direct_absorption_at_1_per_μm_eV": 3.11, "onset_above_band_gap_eV": 0.14, "onset_of_direct_absorption_at_10_per_μm_eV": 3.26, "direct_absorption_at_589_nm_per_μm": 0, "efficiency_of_an_ideal_solar_cell_0.5_μm_thick_by_direct_absorption_percent": 3.4}, "structure": {"cell": {"a": 10.968, "b": 10.401, "c": 6.689, "beta": 120.04}, "sites": [["Rb", "4e", 0, 0.1893, 0.25], ["Ag", "8f", 0.1873, 0.3983, 0.8609], ["F", "4e", 0, 0.6856, 0.25], ["F", "8f", 0.1314, 0.0306, 0.0374], ["F", "8f", 0.1304, 0.4505, 0.4559], ["F", "8f", 0.245, 0.2433, 0.7737]], "relaxed_in": "r²SCAN", "starting_structure": "a guess, made by putting other elements into another crystal's structure, and relaxing or resizing it with learned potentials"}, "ground_state": {"method": "r²SCAN", "program": "dft", "energy_above_hull_meV_per_atom": 0, "magnetic_order": "none"}, "notes_on_the_results": {"notes": ["Every transition is moved up by 1.57 eV, which makes the least direct gap 3.04 eV, as in HSE06. The band gap in HSE06 is 2.97 eV, and without phonons nothing is absorbed between the two.", "The transition across r²SCAN's least direct gap, at a point near k = (0.42, 0, −0.03), is forbidden or nearly so: its Kane energy 2|p|²/m is under 0.01 eV. The first transition at that point whose mean Kane energy is 1 eV or more lies 2.99 eV higher.", "Some polarisation reaches 1 per μm at 3.08 eV, and at 3.18 eV all of them do, a spread of 0.09 eV. The first polarisation lies along b and the last at 45° from a, 90° apart.", "Up to 10 eV, the mean ε₂, smoothed by 0.1 eV, has peaks of 0.99 at 3.3 eV, 1.4 at 3.8 eV, 1.6 at 4.4 eV and 8.3 at 6.1 eV.", "Sunlight (AM1.5G) offers 2.0 mA/cm² above the band gap of 2.97 eV, of which a film 500 nm thick on a mirror, with no reflection at its front, absorbs 1.4 by direct transitions. With only the radiative loss of a perfect absorber with that gap, a film's efficiency would be 3.4%. That is as uncertain as the absorption near the edge.", "The shift exceeds the gap that it corrects, so the strength of the absorption near the edge is uncertain.", "In hindsight, the test on AgO probably shows no error of HSE06's."]}, "run_times": {"this_property": ["HSE06 single point with band energies (20 atoms, 48 k-points, bands at 7 k-points): 56 s on 16 vCPUs (Intel Xeon).", "r²SCAN single point with independent-particle optics (20 atoms, 48 k-points, 164 bands, k·p interpolation between the k-points): 2.1 min on 4 vCPUs (Intel Xeon).", "r²SCAN single point with independent-particle optics (20 atoms, 48 k-points, 1 k-point for the optics, 27 empty bands): 41 s on 4 vCPUs (Intel Xeon).", "Together these used 26 vCPU-minutes."]}}